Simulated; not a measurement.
{"formula": "Ni3Pt", "space_group": "Pm-3m", "property": "dilute substitutional solute", "of": {"solute": "Zr"}, "method": {"name": "r²SCAN supercell, relaxed in a fixed cell and corrected for its strain", "program": "dft", "known_error": "In pure non-magnetic metals, plain r²SCAN missed 22 measured heats of solution by 0.13 eV on average and up to 0.5, 32 changes of volume by 0.6 Å³ and up to 3.8, with transition metals' the worst, and 18 bindings with a vacancy by 0.07 eV and up to 0.2, and all three heats at saturation were 0.3 to 0.7 eV too high; no compound was checked; no magnet was checked in this functional."}, "notes": ["One atom of Zr took the place of one of Ni or Pt in a ferromagnetic supercell of 64 atoms that repeats every 10.2 Å, and the atoms were relaxed in the fixed cell. Each of two unlike sites was calculated.", "No site between the atoms was calculated. Each relaxation kept its starting symmetry, so a lower form with less would have been missed. Zero-point motion and the entropy of vibrations are left out.", "The values leave out spin–orbit coupling.", "The remaining notes are on the crystal's structure and ground state.", "r²SCAN can give a metal moments that are too large, or that the real one lacks, and can choose the wrong order."], "values": {"replaces": "Ni", "heat_of_solution_from_its_element_eV": -1.54, "chemical_potential_of_the_replaced_atom_for_that_heat_from_its_element_eV": -0.05, "heat_of_solution_at_saturation_eV": 1.91, "change_of_volume_Å3_per_solute_atom": 10.1, "solute_moment_μB": -0.1}, "structure": {"cell": {"a": 3.623}, "sites": [["Ni", "3c", 0, 0.5, 0.5], ["Pt", "1a", 0, 0, 0]], "relaxed_in": "r²SCAN", "starting_structure": "a calculated one from the Materials Project"}, "ground_state": {"method": "r²SCAN", "program": "dft", "energy_above_hull_meV_per_atom": 0, "magnetic_order": "ferromagnetic"}, "notes_on_the_results": {"notes": ["Its heat of solution on Ni is −1.54 eV, counted from ω-Zr (space group P6/mmm, lower in r²SCAN than its usual form), so dissolving it gives off heat. That is for the growth of the host that favours the solute most, with a chemical potential, counted from the element at 0 K, of −0.05 eV for Ni, in equilibrium with solid NiPt from the Materials Project. It would be −0.74 eV on Pt, in the growth that favours each. So those differences aren't site preferences. In a growth in which the host is poorest in Ni, the Zr prefers the site of Ni to that of Pt by 0.94 eV. In a growth in which the host is poorest in Pt, the Zr prefers the site of Ni to that of Pt by 0.75 eV. At saturation the heat on Ni is 1.91 eV, with chemical potentials, counted from the elements at 0 K, of −3.40 eV for Zr and 0.00 eV for Ni, in equilibrium with elemental Ni and solid ZrPt₃ from the Materials Project. The higher that is, the less dissolves.", "Relaxing moves the nearest atoms: 8 Ni by 0.07 Å outwards on average; 4 Pt by 0.06 Å outwards on average. By the cell's stress and the host's bulk modulus, each atom of Zr would swell the crystal by 10.1 Å³, or 85% of a mean atom's volume. For the fixed cell's strain, 0.06 eV has been taken off its energy there. For so large a misfit, larger cells changed the heats by up to 0.2 eV in our tests. The Zr has a moment of 0.13 μB, against the host's. It changes the crystal's net moment by −3.03 μB."]}, "run_times": {"this_property": ["Choice of a supercell: 4 s on 16 vCPUs (AMD EPYC).", "r²SCAN single point, 3 runs (4 atoms, 3,456 k-points, spin-polarised): 12 to 16 s each on 4 vCPUs (AMD EPYC), summing to 44 s.", "r²SCAN single point, 6 runs (64 atoms, spin-polarised): from 66 s (3×3×3 k-mesh) to 5.3 min (6×6×6 k-mesh) on 16 vCPUs, summing to 14 min.", "r²SCAN relaxation in a fixed cell, 4 runs (64 atoms, 3×3×3 k-mesh, spin-polarised): from 78 s to 99 s (both of those: 5 steps) on 16 vCPUs (AMD EPYC), summing to 5.8 min.", "Together these used 5.5 vCPU-hours.", "Its runs, timed or not, include those on the perfect crystal, but not any shared ones behind its elements' energies and its competing phases."]}}